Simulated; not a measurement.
{"formula": "Zn4SeS3", "space_group": "P-43m", "property": "a dopant's or impurity's charge states, levels and formation energy", "of": {"defect": "Ni on Zn's site"}, "series": ["Guests on Zn's site in Zn4SeS3 (P-43m)", "Ni on Zn's site in different crystals"], "results": {"r²SCAN": {"method": {"name": "r²SCAN supercell at one k-point, searched from several starting structures in PBEsol, corrected for its size, and set against HSE06's band edges, with the energies of the states that are stable or nearly so from a larger supercell of 96 atoms", "program": "VASP 6.6.1 for the supercells and the alignment of the band edges, and our DFT code for the host's permittivities, gap in HSE06 and competing phases, with our own scripts for the search, the relaxations and the size correction", "known_error": "As it's run here, against 45 measured levels of 3d metals on a site (19 in Si or Ge), this method was 0.21 eV off on average, or 17% of the gap (101% at worst), and mostly too high, where guessing mid-gap is 24% off. Any that it didn't find in the gap (8) count as at its edge. That missed our pass mark, since it often mistook the change from one guest to another. As it's run here, 30 levels of 3d metals were 0.19 eV from measured ones on average, or 22% of their mean depth, and mostly too high. Any that it didn't find in the gap (1) count as at its edge. The tests of the method as it's run here weren't blind: the calculation, and our rules for which values count, were refined after results on those cases had been seen, though nothing was fitted to them. With earlier builds and no larger supercell, a blind test passed our mark on 28 levels of Ti to Cu, nearly all in tetrahedral semiconductors, whose depths were 0.18 eV from measured ones on average (21% of the mean depth), though both in gaps of over 3.5 eV were 0.8 eV too high. Formation energies were checked only for 8 interstitial 3d metals in Si, and were 0.43 eV (16%) from measured ones on average, and mostly too low.", "formation_energies": "They are VASP's, all lowered by 0.03 eV, which is our DFT code's difference from it on single points at a charge of 0, each with its own elements. That is because VASP's PAW files here are lighter."}, "values": {"host_band_gap_in_HSE06_eV": 3.03, "stable_charges": [1, 0, -1], "transition_levels": [{"charges": "+1/0", "above_valence_band_eV": 0.42, "below_conduction_band_eV": 2.61}, {"charges": "0/-1", "above_valence_band_eV": 2.1, "below_conduction_band_eV": 0.93}], "formation_energy_with_fermi_level_at_valence_band_top_eV": {"+1": 0.03, "0": 0.46, "-1": 2.56, "-2": 6.09}, "formation_energy_with_fermi_level_in_mid_gap_eV": 0.46, "growth_for_these_energies": {"favours_the_defect": "most", "chemical_potentials_from_elements_at_0_K_eV": {"Ni": -0.14, "Zn": -1.1}, "in_equilibrium_with": ["the phases into which the crystal would decompose, in its place", "solid NiS", "solid ZnS from the Materials Project"]}, "unpaired_electrons": {"+1": 3, "0": 2, "-1": 1}, "capture_of_a_carrier": {"charge_before": -1, "captures": "hole", "zero_phonon_line_eV": 2.1, "relaxation_energy_eV": 0.25, "mean_phonon_energy_meV": 25, "huang_rhys_factor": 9.8, "classical_barrier_to_nonradiative_capture_eV": 3.46, "emission_peak_if_radiative_eV": 1.85, "emission_width_at_300_K_eV": 0.28}}, "bader_charges": {"method": "Bader's partition of r²SCAN's density in our DFT code, on VASP's structures and spins, in units of e. They are usually much smaller than formal charges.", "by_the_cell's_charge": {"+1": {"guest": 0.85, "atom_that_it_replaces": 0.93, "nearest_neighbours": [{"element": "Se", "count": 1, "mean_charge": -0.7, "in_the_perfect_crystal": -0.84}, {"element": "S", "count": 3, "mean_charge": -0.86, "in_the_perfect_crystal": -0.97}]}, "0": {"guest": 0.83, "atom_that_it_replaces": 0.93, "nearest_neighbours": [{"element": "Se", "count": 1, "mean_charge": -0.79, "in_the_perfect_crystal": -0.84}, {"element": "S", "count": 3, "mean_charge": -0.95, "in_the_perfect_crystal": -0.97}]}, "−1": {"guest": 0.53, "atom_that_it_replaces": 0.93, "nearest_neighbours": [{"element": "Se", "count": 1, "mean_charge": -0.82, "in_the_perfect_crystal": -0.84}, {"element": "S", "count": 3, "mean_charge": -0.97, "in_the_perfect_crystal": -0.97}]}}}, "second_code": {"method": "Our DFT code repeated the stable states in r²SCAN as single points on VASP's structures and spins, with its own PAW files and its own energies of the elements. It then searched each for a lower electronic state, with the spin free and the atoms held. The structures, the band edges, any change in a larger supercell and any hydrogen-like estimate are taken from the first calculation, so those aren't checked.", "levels_above_valence_band": {"(+1/0)": {"VASP_eV": 0.42, "dft_eV": 0.41, "difference_as_percent_of_the_gap": -0.5}, "(0/−1)": {"VASP_eV": 2.1, "dft_eV": 2.13, "difference_as_percent_of_the_gap": 1.0}}, "formation_energy_from_the_elements_in_mid_gap": {"VASP_eV": 1.44, "dft_eV": 1.42, "difference_as_percent": -1.9}, "search_by_charge": {"+1": "It found no state more than 0.05 eV lower.", "0": "It found no state more than 0.05 eV lower.", "−1": "It found no state more than 0.05 eV lower."}}}, "HSE06": {"method": {"name": "HSE06 supercell at one k-point, with the atoms relaxed from where r²SCAN left them after a search in PBEsol, and corrected for its size, with r²SCAN's changes of energy in a larger supercell of 96 atoms", "program": "Our DFT code, after the semilocal runs in VASP 6.6.1, with our own scripts for the search, the relaxations and the size correction", "known_error": "As it's run here, against 45 measured levels of 3d metals on a site (19 in Si or Ge), this method was 0.18 eV off on average, or 16% of the gap (101% at worst), where guessing mid-gap is 24% off. Any that it didn't find in the gap (7) count as at its edge. That missed our pass mark, since it often mistook the change from one guest to another. As it's run here, 30 levels of 3d metals were 0.18 eV from measured ones on average, or 21% of their mean depth. Any that it didn't find in the gap (5) count as at its edge. The tests of the method as it's run here weren't blind: the calculation, and our rules for which values count, were refined after results on those cases had been seen, though nothing was fitted to them."}, "values": {"host_band_gap_eV": 3.03, "stable_charges": [0, -1], "transition_levels": [{"charges": "0/-1", "above_valence_band_eV": 2.13, "below_conduction_band_eV": 0.9}], "capture_of_a_carrier": {"charge_before": -1, "captures": "hole", "zero_phonon_line_eV": 2.13, "relaxation_energy_eV": 0.26, "mean_phonon_energy_meV": 27, "huang_rhys_factor": 9.6, "classical_barrier_to_nonradiative_capture_eV": 3.32, "emission_peak_if_radiative_eV": 1.87, "emission_width_at_300_K_eV": 0.29}}}, "DD-RSH-CAM": {"method": {"name": "DD-RSH-CAM supercell at one k-point, with the atoms relaxed from where r²SCAN left them after a search in PBEsol, and also from where the other hybrid did, and corrected for its size, with r²SCAN's changes of energy in a larger supercell of 96 atoms", "program": "Our DFT code, after the semilocal runs in VASP 6.6.1, with our own scripts for the search, the relaxations and the size correction", "known_error": "As it's run here, against 42 measured levels of 3d metals on a site (19 in Si or Ge), this method was 0.23 eV off on average, or 19% of the gap (89% at worst), where guessing mid-gap is 24% off. Any that it didn't find in the gap (7) count as at its edge. That missed our pass mark, since it often mistook the change from one guest to another. It gave no value for 3 more. As it's run here, 27 levels of 3d metals were 0.44 eV from measured ones on average, or 51% of their mean depth. We count that as a miss. Any that it didn't find in the gap (7) count as at its edge. It gave no value for 3 more, which may be the harder ones. The tests of the method as it's run here weren't blind: the calculation, and our rules for which values count, were refined after results on those cases had been seen, though nothing was fitted to them."}, "values": {"host_band_gap_eV": 3.71, "stable_charges": [0, -1], "transition_levels": [{"charges": "0/-1", "above_valence_band_eV": 3.69, "below_conduction_band_eV": 0.01}]}}}, "formation_energy_from_the_elements_in_mid_gap": {"about": "The guest comes from its element at 0 K, and any atom that it replaces returns to its own, so no compound limits their chemical potentials. The Fermi level is in the middle of HSE06's gap, and each method has its own lowest charge there. The elements have r²SCAN's structures and magnetic orders in each method, but for weak moments and moves worth under 0.05 eV, and any change that r²SCAN found in a larger supercell is added in each. Unless it's noted otherwise, the r²SCAN and rev-vdW-DF2 values are VASP's, shifted by our DFT code's difference from it on single points in r²SCAN. The HSE06 value comes from the same code and supercells as its levels, with no dispersion forces. The rev-vdW-DF2 value comes from single points in VASP on r²SCAN's structures and spins, at each charge within 0.5 eV of the lowest in r²SCAN. HSE06's and rev-vdW-DF2's formation energies haven't been checked against measurements. HSE06's value rests on elemental Ni, and a hybrid is poorly suited to a magnetic metal.", "r²SCAN": {"program": "VASP, shifted towards our DFT code", "charge": 0, "energy_eV": 1.42}, "HSE06": {"program": "our DFT code", "charge": 0, "energy_eV": 0.76, "by_charge_with_fermi_level_at_valence_band_top_eV": {"0": 0.76, "−1": 2.89}}, "rev-vdW-DF2": {"program": "VASP, shifted towards our DFT code", "charge": 0, "energy_eV": 1.79}, "agreement": {"on_the_sign": "they agree", "spread_eV": 1.03, "spread_as_percent_of_the_mean_size": 78}}, "explaining_quantities": {"about": "These are for the first supercell, and the charges that came out stable, except those whose energy is only an estimate. Each functional relaxes from the last one's structure, and stops once it's predicted to gain under 8 meV more (16 in r²SCAN, after its first step), so distances may be a few hundredths of an Å off its own minimum, or still the last one's. One k-point can split bonds that should be equal, by as much as 6% for a soft centre in a narrow gap, and so a splitting of that size doesn't show a real distortion. A guest's move off its site may be false too. Orbitals are Kohn–Sham ones at the supercell's one k-point, which misses the band edges, and count from that functional's own valence-band top with no correction for the cell's charge, so they aren't transition levels. The nearest atoms needn't all be bonded.", "host_band_edges_on_r²SCAN's_structure_with_the_mean_potentials_aligned": {"r²SCAN": {"valence_band_top_eV": 0.0, "conduction_band_bottom_eV": 2.4}, "HSE06": {"valence_band_top_eV": -0.42, "conduction_band_bottom_eV": 2.62}}, "host_static_permittivity_in_r²SCAN_principal_values": [8.8, 8.8, 8.8], "r²SCAN": {"moments_and_shares": "within VASP's atomic spheres", "nearest_atoms_of_the_replaced_atom_Å": {"S": [2.34, 2.34, 2.34], "Se": [2.42]}, "by_charge": {"+1": {"nearest_atoms_Å": {"S": [2.26, 2.26, 2.26], "Se": [2.36]}, "guest_off_its_site_Å": 0.01, "largest_move_of_a_host_atom_Å": 0.09, "the_cell's_moment_μB": 3, "moment_on_the_guest_μB": 1.53, "highest_filled_orbital": {"eV": -0.53, "percent_on_the_guest": 6}, "lowest_empty_orbital": {"eV": 0.22, "percent_on_the_guest": 62}}, "0": {"nearest_atoms_Å": {"S": [2.28, 2.29, 2.32], "Se": [2.43]}, "guest_off_its_site_Å": 0.15, "largest_move_of_a_host_atom_Å": 0.1, "the_cell's_moment_μB": 2, "moment_on_the_guest_μB": 1.46, "highest_filled_orbital": {"eV": -0.1, "percent_on_the_guest": 46}, "lowest_empty_orbital": {"eV": 1.21, "percent_on_the_guest": 81}}, "-1": {"nearest_atoms_Å": {"S": [2.27, 2.28, 2.28], "Se": [2.42]}, "guest_off_its_site_Å": 0.13, "largest_move_of_a_host_atom_Å": 0.13, "the_cell's_moment_μB": 1, "moment_on_the_guest_μB": 0.89, "highest_filled_orbital": {"eV": 1.83, "percent_on_the_guest": 86}, "lowest_empty_orbital": {"eV": 2.64, "percent_on_the_guest": 87}}}}, "HSE06": {"moments_and_shares": "Hirshfeld's and Voronoi's, in our DFT code", "nearest_atoms_of_the_replaced_atom_Å": {"S": [2.34, 2.34, 2.34], "Se": [2.42]}, "by_charge": {"0": {"nearest_atoms_Å": {"S": [2.3, 2.3, 2.33], "Se": [2.41]}, "guest_off_its_site_Å": 0.13, "largest_move_of_a_host_atom_Å": 0.11, "the_cell's_moment_μB": 2, "moment_on_the_guest_μB": 1.64, "highest_filled_orbital": {"eV": -0.4, "percent_on_the_guest": 10}, "lowest_empty_orbital": {"eV": 2.49, "percent_on_the_guest": 72}}, "-1": {"nearest_atoms_Å": {"S": [2.3, 2.3, 2.3], "Se": [2.44]}, "guest_off_its_site_Å": 0.13, "largest_move_of_a_host_atom_Å": 0.12, "the_cell's_moment_μB": 1, "moment_on_the_guest_μB": 0.94, "highest_filled_orbital": {"eV": 1.33, "percent_on_the_guest": 70}, "lowest_empty_orbital": {"eV": 4.42, "percent_on_the_guest": 26}}}}, "DD-RSH-CAM": {"moments_and_shares": "Hirshfeld's and Voronoi's, in our DFT code", "nearest_atoms_of_the_replaced_atom_Å": {"S": [2.34, 2.34, 2.34], "Se": [2.42]}, "by_charge": {"0": {"nearest_atoms_Å": {"S": [2.34, 2.34, 2.36], "Se": [2.43]}, "guest_off_its_site_Å": 0.1, "largest_move_of_a_host_atom_Å": 0.07, "the_cell's_moment_μB": 2, "moment_on_the_guest_μB": 1.86, "highest_filled_orbital": {"eV": -0.46, "percent_on_the_guest": 2}, "lowest_empty_orbital": {"eV": 4.77, "percent_on_the_guest": 39}}, "-1": {"nearest_atoms_Å": {"S": [2.32, 2.32, 2.32], "Se": [2.47]}, "guest_off_its_site_Å": 0.12, "largest_move_of_a_host_atom_Å": 0.08, "the_cell's_moment_μB": 1, "moment_on_the_guest_μB": 0.99, "highest_filled_orbital": {"eV": 1.17, "percent_on_the_guest": 67}, "lowest_empty_orbital": {"eV": 5.16, "percent_on_the_guest": 1}}}}}, "structure": {"host": {"relaxed_in": "r²SCAN", "relaxed_by": "our DFT code", "cell": {"a": 5.459}, "sites": [["Zn", "4e", 0.2564, 0.2564, 0.2564], ["Se", "1a", 0, 0, 0], ["S", "3c", 0, 0.5, 0.5]], "starting_structure": "an ordered model of a disordered alloy, made by putting other elements into a structure from the Materials Project or the Crystallography Open Database and relaxing it with the learned potential PET-OMat"}, "defect_in_r²SCAN": {"supercell_vectors_Å": [[-5.459, -5.459, 5.459], [-5.459, 5.459, 5.459], [-5.459, 0.0, -10.918]], "the_16_nearest_atoms_from_the_guest_by_charge_Å": {"+1": [["S", 1.27, -1.36, 1.28], ["S", 1.27, 1.28, -1.36], ["S", -1.36, 1.27, 1.28], ["Se", -1.37, -1.36, -1.36], ["Zn", 2.64, 2.65, 0.02], ["Zn", 0.01, 2.65, 2.65], ["Zn", 2.65, 0.02, 2.65], ["Zn", -2.8, 2.65, -0.03], ["Zn", -0.04, 2.65, -2.8], ["Zn", 2.64, -0.02, -2.81], ["Zn", 2.66, -2.8, -0.03], ["Zn", -0.04, -2.81, 2.67], ["Zn", -2.83, -0.02, 2.66], ["Zn", 0.01, -2.8, -2.82], ["Zn", -2.83, -2.8, 0.02], ["Zn", -2.82, 0.02, -2.81]], "0": [["S", -1.44, 1.15, 1.35], ["S", 1.36, 1.14, -1.44], ["S", 1.27, -1.48, 1.25], ["Se", -1.35, -1.49, -1.36], ["Zn", 0.0, 2.5, 2.64], ["Zn", 2.67, 2.49, -0.03], ["Zn", 2.64, -0.15, 2.62], ["Zn", -0.01, 2.49, -2.81], ["Zn", -2.81, 2.49, -0.02], ["Zn", -2.85, -0.16, 2.67], ["Zn", 0.0, -2.91, 2.62], ["Zn", 2.64, -2.91, -0.02], ["Zn", 2.69, -0.16, -2.86], ["Zn", -2.78, -0.15, -2.8], ["Zn", -2.79, -2.91, -0.02], ["Zn", -0.01, -2.91, -2.8]], "-1": [["S", -1.47, 1.22, 1.22], ["S", 1.23, 1.23, -1.47], ["S", 1.23, -1.47, 1.23], ["Se", -1.4, -1.39, -1.41], ["Zn", -0.13, 2.56, 2.55], ["Zn", 2.56, -0.11, 2.55], ["Zn", 2.55, 2.57, -0.12], ["Zn", -0.06, -2.84, 2.56], ["Zn", 2.57, -2.84, -0.05], ["Zn", -2.86, -0.05, 2.57], ["Zn", -2.85, 2.57, -0.04], ["Zn", -0.04, 2.58, -2.85], ["Zn", 2.57, -0.03, -2.86], ["Zn", -2.82, -2.81, -0.09], ["Zn", -0.08, -2.81, -2.82], ["Zn", -2.83, -0.1, -2.84]]}}}, "notes": {"on all the methods": ["Charges from +4 to −2 were calculated, in a supercell of 48 atoms whose images lie 9.5 Å apart. There, at one mean-value k-point, away from Γ, VASP relaxed 52 defect structures with PBEsol, and then, with r²SCAN, the best at each charge that the defect held. A relaxation stops, often at its first step in the second functional, once it is predicted to gain under 4 meV more in the first or 8 meV in the second (16 after its first step), and that gain is counted. One that runs out of steps may have up to 50 meV left. The size correction (after Kumagai and Oba) uses a static permittivity of 8.8. Of the structures in PBEsol, 16 began from random distortions, at charges of +1, 0, −1 and −2. Where PBEsol left other forms near the best there, the lowest few were relaxed in r²SCAN too. That stage found no clearly lower state that is counted.", "An electron that might trap itself beside it wasn't sought.", "Only the nearest neighbours are listed, so longer bonds may be left out.", "Every value leaves out spin–orbit coupling, which in r²SCAN narrows the host's gap by 0.05 eV (2%).", "The host was relaxed with its symmetry kept. On a coarser k-mesh that both codes took, VASP's gap with the supercell's PAW files differs from our DFT code's in HSE06 by −0.020 eV (−0.7%), and in DD-RSH-CAM by −0.018 eV (−0.5%).", "DD-RSH-CAM's share of exact exchange comes from the electronic permittivity in r²SCAN, and wasn't made self-consistent. Fitted to the screening in the random-phase approximation on r²SCAN's bands, its inverse range is 1.28 Å⁻¹.", "The search can still miss a lower structure. In 91 settled defects of a random sample, twelve further random starting structures at each charge that they held lowered the least energy at some Fermi level by over 0.1 eV in 11, in r²SCAN's first supercell. The median of those falls was 0.4 eV (17% of the gap), and the largest 1.9 eV. Counting unstable charges too, 27 of 424 states fell by over 0.1 eV. This record's values include no such further random structures.", "To scale any error here, 0.1 eV is 3.3% of this crystal's gap in HSE06. The tests and other runs of ours that the methods' notes cite mostly used earlier builds of the programs."], "on r²SCAN": ["Aligned by the mean electrostatic potential, HSE06's valence-band top lies 0.42 eV below r²SCAN's, and its conduction-band bottom 0.22 eV above r²SCAN's, whose gap is 2.40 eV with the supercell's settings. Unless it is said below, a deep level stays put while those edges move, so its depth changes by that edge's shift.", "With r²SCAN, VASP also relaxed the states that are stable or nearly so in a larger supercell, of 96 atoms whose images lie 13.4 Å apart, and corrected them likewise. That changed their energies by −0.14 eV at +1, +0.01 eV at 0 and −0.01 eV at −1. The results include those changes, while the structures and the relaxation that follows a capture are the first cell's. Any other charge takes the change of the nearest one that was repeated. Counting from the valence-band top, the first cell alone gave (+1/0) at 0.27 eV; (0/−1) at 2.12 eV. A still larger cell might move (+1/0) by up to as much again, either way.", "At a charge of 0, with two unpaired electrons and 81% of the atoms' spin on one Ni, it has 3 S at 2.28 to 2.32 Å and 1 Se at 2.43 Å, where Zn had 3 S at 2.34 Å and 1 Se at 2.42 Å. At a charge of −1, with one unpaired electron and 90% of the atoms' spin on one Ni, it has 3 S at 2.27 Å and 1 Se at 2.42 Å, where Zn had 3 S at 2.34 Å and 1 Se at 2.42 Å. At a charge of +1, with three unpaired electrons and 61% of the atoms' spin on one Ni, it has 3 S at 2.26 Å and 1 Se at 2.36 Å, where Zn had 3 S at 2.34 Å and 1 Se at 2.42 Å.", "These energies put the crystal 8 meV per atom above its competing phases of other formulas, which is within the functional's error, so it is taken as level with them, which narrows the chemical potentials' range or fixes them.", "At a charge of −1 the defect can capture a hole from the valence-band top, which frees 2.10 eV. The atoms then move, by 2.0 amu^½ Å in mass-weighted distance, and give 0.25 eV to phonons, so the emission peaks at 1.85 eV. Of that relaxation, 0.12 eV is the correction for the cell's size, mostly for the ions' polarisation beyond it. The motion and its forces are only those within the cell. By the forces that set off that motion, the phonons' mean energy is 25 meV, and so the Huang–Rhys factor is 9.8. That makes the band 0.19 eV wide at half its height in the cold, and 0.28 eV at 300 K. The two states' parabolas cross 3.5 eV up, which is the classical barrier to capture without light. Any error in HSE06's gap passes into these energies. Stiff modes rule the phonons' mean energy, so the Huang–Rhys factor is a lower bound. This isn't the light of a transition within Ni's own d or f shells, which wasn't calculated. In our tests of an earlier version of this method in GaN, emission peaks were 0.15 to 0.9 eV too low, or 4 to 26% of its gap.", "Where Ni has a partly filled d or f shell, its levels are less sure, since r²SCAN misplaces such a shell.", "No formation energy is given at a charge of +4, where the spin that lay lowest in PBEsol had some of its charge in a band, so that the one that was kept may be an excited state.", "With the Fermi level less than 0.48 eV below the conduction-band bottom its energy is below zero, so it would form until it had pushed the Fermi level back.", "HSE06 often makes so wide a gap too narrow, by a few tenths of an eV or, in the widest, by over 2 eV, so levels may lie further from one edge or both than is given, and one just inside the true gap may be missed. The edges' error also passes into the formation energies of charged states, and of those with a shallow or localised carrier.", "The chemical potentials rest on energies at 0 K in r²SCAN, by our DFT code, of the elements, the host and any competing phases, each relaxed within its symmetry and searched for lower magnetic states in small cells. Those phases were picked from lists of known and predicted crystals by earlier calculations and learned potentials' estimates, so one may have been missed. Unmeasured cells that seem to be only the host with a little of the guest weren't counted.", "The formation energy depends only on the difference between the two chemical potentials, and other pairs may give the same."], "on HSE06": ["Our DFT code then relaxed the perfect cell and seven of the defect's structures in HSE06, on the same lattice. The perfect cell's atoms hardly moved. The valence-band top and the gap of 3.03 eV are HSE06's by our DFT code for the crystal's own cell, whose atoms were relaxed likewise, but on a k-mesh and with its symmetry kept. That hardly changed the gap.", "At each structure's end our DFT code searched for a lower electronic state, with the net spin free. The atoms were held in that search, so it can miss a state that is lower only once they have moved. At a charge of +4 it found a state 0.32 eV lower, with a net moment of 0.0 μB, which isn't counted, since a carrier is in a band or a wide orbital there, which gains too much by exchange with itself in so small a cell. At a charge of +2 it found a state 0.27 eV lower, with a net moment of 2.0 μB, which isn't counted, since a carrier is in a band or a wide orbital there, which gains too much by exchange with itself in so small a cell.", "With r²SCAN, VASP also relaxed the states that are stable or nearly so in a larger supercell, of 96 atoms whose images lie 13.4 Å apart, and corrected them likewise. That changed their energies by −0.14 eV at +1, +0.01 eV at 0 and −0.01 eV at −1. HSE06 wasn't run in that cell, and its energies at those charges are given the same changes. A still larger cell might move a level by up to as much again, either way. Any other charge takes the change of the nearest one that was repeated.", "As the Fermi level rises through the gap, the defect's charge goes from 0 to −1. (0/−1) lies 2.13 eV above the valence-band top and 0.90 eV below the conduction-band bottom. No positive state was found to be stable in the gap (though the crossing (+1/0) lies only 0.09 eV inside the valence band).", "Counting from the valence-band top, the study from r²SCAN's energies, in the same gap, has (+1/0) at 0.42 eV; (0/−1) at 2.10 eV.", "At a charge of 0, with two unpaired electrons and 82% of the atoms' spin on one Ni, it has 3 S at 2.30 to 2.33 Å and 1 Se at 2.41 Å, where Zn had 3 S at 2.34 Å and 1 Se at 2.42 Å. At a charge of −1, with one unpaired electron and 91% of the atoms' spin on one Ni, it has 3 S at 2.30 Å and 1 Se at 2.44 Å, where Zn had 3 S at 2.34 Å and 1 Se at 2.42 Å.", "The defect's own relaxation in HSE06 gained 0.07 eV at +4, 0.05 eV at +2, 0.01 eV at +1, 0.01 eV at 0, 0.01 eV at −1 and 0.01 eV at −2.", "At a charge of −1 the defect can capture a hole from the valence-band top, which frees 2.13 eV. The atoms then move, by 1.9 amu^½ Å in mass-weighted distance, and give 0.26 eV to phonons, so the emission peaks at 1.87 eV. Of that relaxation, 0.13 eV is the correction for the cell's size, mostly for the ions' polarisation beyond it. The motion and its forces are only those within the cell. By the forces that set off that motion, the phonons' mean energy is 27 meV, and so the Huang–Rhys factor is 9.6. That makes the band 0.20 eV wide at half its height in the cold, and 0.29 eV at 300 K. The two states' parabolas cross 3.3 eV up, which is the classical barrier to capture without light. Any error in HSE06's gap passes into these energies. Stiff modes rule the phonons' mean energy, so the Huang–Rhys factor is a lower bound. This isn't the light of a transition within Ni's own d or f shells, which wasn't calculated. This hybrid's light, as it's calculated here, wasn't checked against measurement.", "Where Ni has a partly filled d or f shell, its levels are less sure, since its starting structures and spins come from semilocal functionals, and a hybrid too can misplace such a shell.", "HSE06 often makes so wide a gap too narrow, by a few tenths of an eV or, in the widest, by over 2 eV, so levels may lie further from one edge or both than is given, and one just inside the true gap may be missed."], "on DD-RSH-CAM": ["Our DFT code then relaxed the perfect cell and eight of the defect's structures in DD-RSH-CAM, on the same lattice. The perfect cell's atoms hardly moved. The valence-band top and the gap of 3.71 eV are DD-RSH-CAM's by our DFT code for the crystal's own cell, whose atoms were relaxed likewise, but on a k-mesh and with its symmetry kept. That widened the gap by 0.01 eV. DD-RSH-CAM's share of exact exchange falls from 100% at short range to 18% at long range, which is the inverse of the crystal's electronic permittivity, and is half way between at 0.4 Å.", "At each structure's end our DFT code searched for a lower electronic state, with the net spin free. The atoms were held in that search, so it can miss a state that is lower only once they have moved. At a charge of +2 it found a state 2.07 eV lower, with a net moment of 0.0 μB, which isn't counted, since a carrier is in a band or a wide orbital there, which gains too much by exchange with itself in so small a cell. At a charge of −2 the state that counts is that search's, with opposed moments and no net spin, and lies 1.36 eV below the state with no net spin from which the search began, which is part of its gain on relaxing.", "At a charge of +1 the defect was also relaxed from the structure and spin that it has in HSE06, which gave no clearly lower state that it holds tightly.", "With r²SCAN, VASP also relaxed the states that are stable or nearly so in a larger supercell, of 96 atoms whose images lie 13.4 Å apart, and corrected them likewise. That changed their energies by −0.14 eV at +1, +0.01 eV at 0 and −0.01 eV at −1. DD-RSH-CAM wasn't run in that cell, and its energies at those charges are given the same changes. A still larger cell might move a level by up to as much again, either way. Any other charge takes the change of the nearest one that was repeated.", "As the Fermi level rises through the gap, the defect's charge goes from 0 to −1. (0/−1) lies 3.69 eV above the valence-band top and 0.01 eV below the conduction-band bottom. No positive state was found to be stable in the gap (though the crossing (+1/0) lies only 0.09 eV inside the valence band).", "Counting from the valence-band top, the study from r²SCAN's energies, in HSE06's gap of 3.0 eV, has (+1/0) at 0.42 eV; (0/−1) at 2.10 eV. That puts (+1/0) 2.61 eV and (0/−1) 0.93 eV below HSE06's conduction-band bottom.", "At a charge of 0, with two unpaired electrons and 93% of the atoms' spin on one Ni, it has 3 S at 2.35 Å and 1 Se at 2.43 Å, where Zn had 3 S at 2.34 Å and 1 Se at 2.42 Å. At a charge of −1, with one unpaired electron and 96% of the atoms' spin on one Ni, it has 3 S at 2.32 Å and 1 Se at 2.47 Å, where Zn had 3 S at 2.34 Å and 1 Se at 2.42 Å.", "In DD-RSH-CAM some of the charge is in a band at a charge of +4, so that state is left out.", "The defect's own relaxation in DD-RSH-CAM gained 0.15 eV at +2, 0.14 eV at +1, 0.04 eV at 0, 0.04 eV at −1 and 1.37 eV at −2.", "Where Ni has a partly filled d or f shell, its levels are less sure, since its starting structures and spins come from semilocal functionals, and a hybrid too can misplace such a shell.", "The level (0/−1) lies so near the conduction-band bottom that the charge −1 may not be stable."]}, "run_times": ["HSE06 single point, with a search for lower states, in our DFT code, 2 runs (48 atoms): 119 to 480 s each on 8 vCPUs (AMD EPYC).", "HSE06 relaxation, with a search for lower states, in our DFT code, 9 runs (48 atoms): 302 to 1,835 s each on 8 vCPUs (AMD EPYC, Intel Xeon).", "HSE06 band edges of the host in our DFT code, 2 runs (8 atoms): 8 to 19 s each on 16 vCPUs (AMD EPYC, Intel Xeon).", "HSE06 relaxation of the host's own cell in our DFT code (8 atoms): 12 s on 8 vCPUs (AMD EPYC).", "DD-RSH-CAM single point, with a search for lower states, in our DFT code (48 atoms): 456 s on 8 vCPUs (Intel Xeon).", "DD-RSH-CAM relaxation, with a search for lower states, in our DFT code, 10 runs (48 atoms): 435 to 12,314 s each on 8 vCPUs (AMD EPYC, Intel Xeon).", "DD-RSH-CAM band edges of the host in our DFT code, 2 runs (8 atoms): 13 to 25 s each on 16 vCPUs (AMD EPYC, Intel Xeon).", "DD-RSH-CAM relaxation of the host's own cell in our DFT code (8 atoms): 11 s on 8 vCPUs (AMD EPYC).", "HSE06 single point of a reference in our DFT code, 2 runs (1 to 2 atoms): 20 to 94 s each on 8 vCPUs (AMD EPYC).", "r²SCAN single point, with a search for lower states, in our DFT code, 4 runs (48 atoms): 28 to 149 s each on 8 vCPUs (AMD EPYC, Intel Xeon).", "r²SCAN single point of a reference in our DFT code, 2 runs (1 to 2 atoms): 4 s each on 8 vCPUs (AMD EPYC)."]}